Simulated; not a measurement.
{"formula": "La8Au2Ga", "space_group": "C2/m", "property": "plasma frequency and Fermi velocity", "method": {"name": "r²SCAN", "program": "The DFT code and BoltzTraP2 26.3.1", "known_error": "In our tests on 28 metals, its plasma frequencies missed the measured ones by 13% in the median and were mostly too high, most of all in the magnets Fe and FeSn, at 1.7 and 2.6 times the measured."}, "notes": ["BoltzTraP2 interpolated the bands from 1376 irreducible k-points. The sums over the Fermi surface are at 300 K, without spin–orbit coupling. The plasma frequency is Drude's, unscreened. All electrons are taken to have one mean free path λ, which isn't calculated. Correlations that make electrons heavier are left out."], "structure": {"cell": {"a": 19.23, "b": 5.241, "c": 7.287, "beta": 110.51}, "sites": [["La", "4i", 0.0863, 0, 0.4695], ["La", "4i", 0.1713, 0, 0.9992], ["La", "4i", 0.304, 0, 0.6571], ["La", "4i", 0.482, 0, 0.2263], ["Au", "4i", 0.3294, 0, 0.2675], ["Ga", "2a", 0, 0, 0]], "relaxed_in": "r²SCAN", "starting_structure": "a calculated one from the Alexandria database"}, "values": {"plasma_frequency_eV": 2.4, "rms_fermi_velocity_1e5_m_per_s": 2.87, "resistivity_times_mean_free_path_1e-16_ohm_m2": 26.3, "lowest_plasma_frequency_eV": 2.03, "highest_plasma_frequency_eV": 2.62, "resistivity_times_mean_free_path_along_best_axis_1e-16_ohm_m2": 22.7, "resistivity_times_mean_free_path_along_worst_axis_1e-16_ohm_m2": 36.6}, "ground_state": {"method": "r²SCAN", "program": "dft", "energy_above_hull_meV_per_atom": 23, "magnetic_order": "none"}, "notes_on_the_results": {"notes": ["The plasma frequency is 2.62 eV along c, 2.51 along b and 2.03 normal to the bc plane, with a root mean square of 2.40. On their own k-mesh, these sums have 0.83 states per eV and atom at the Fermi level.", "The resistivity times λ is 22.7 × 10⁻¹⁶ Ω m² along c, 23.4 along b and 36.6 normal to the bc plane, with a harmonic mean of 26.3."]}, "run_times": {"this_property": ["r²SCAN single point with band energies, 7 runs (11 atoms, 144 k-points): from 18 s (bands at 70 k-points) to 85 s (bands at 1,376 k-points) on 16 vCPUs (AMD EPYC), summing to 5.6 min.", "BoltzTraP2, band interpolation and Boltzmann transport, 4 runs (11 atoms, 9 bands): from 2 s (70 irreducible k-points) to 10 s (1,376 irreducible k-points) on 4 vCPUs (AMD EPYC), summing to 18 s.", "Together these used 91 vCPU-minutes."]}}